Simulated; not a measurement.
{"material": "amorphous Sb₄₉Te₅₁", "nominal_atomic_percent": {"Sb": 49.0, "Te": 51.0}, "how_its_cells_were_made": "A learned potential (a NEP) cooled 6 melts of about 100 atoms (starting temperature 1200 K) at 0.7 to 6.3 K/ps, under 0.3 GPa, and another, PET-MAD, annealed them. VASP, in r²SCAN+rVV10 without spin, then relaxed each glass's atoms and volume at 0 K. The melts were cooled under a load, which was chosen to bring six trial glasses near their measured densities. So fast a quench leaves more disorder than a real glass has, and the composition may really crystallise or unmix.", "cell": "Number 5 of 6. One cell's values scatter about the glass's.", "atoms_in_the_cell": {"Sb": 48, "Te": 50}, "structure": {"method": "A learned potential's quench, last relaxed in r²SCAN+rVV10 by our DFT code.", "cubic_cell_side_angstrom": 15.014, "positions_angstrom": {"Sb": [[13.57, 7.37, 11.96], [11.11, 6.18, 0.38], [13.5, 13.75, 9.91], [14.94, 0.35, 5.35], [10.48, 10.44, 14.25], [3.97, 0.29, 1.64], [3.76, 13.35, 3.82], [5.27, 2.42, 11.79], [5.17, 12.12, 14.33], [8.88, 0.71, 3.47], [6.26, 14.35, 9.33], [8.05, 6.4, 7.59], [14.85, 0.15, 13.67], [14.41, 9.94, 10.88], [3.53, 6.55, 10.28], [2.29, 11.2, 2.09], [6.77, 2.9, 0.7], [9.05, 1.29, 7.56], [12.44, 0.35, 12.07], [0.12, 5.8, 0.67], [4.45, 0.32, 5.83], [2.78, 1.97, 10.31], [9.41, 11.79, 9.56], [0.89, 11.32, 13.04], [13.15, 3.74, 7.02], [13.45, 5.94, 3.18], [9.58, 11.97, 6.59], [9.19, 8.7, 9.64], [6.74, 4.41, 5.67], [3.07, 11.34, 6.21], [10.77, 8.45, 12.04], [13.51, 2.77, 10.87], [6.39, 12.05, 3.47], [3.55, 8.17, 14.02], [5.06, 8.07, 3.82], [11.69, 6.92, 8.44], [8.04, 14.37, 13.11], [7.94, 4.46, 9.77], [10.43, 9.2, 3.69], [2.89, 4.31, 3.81], [13.75, 1.78, 0.91], [14.53, 12.2, 2.55], [6.52, 5.84, 0.93], [11.5, 14.33, 3.73], [6.43, 2.53, 8.19], [6.66, 9.05, 10.89], [14.63, 9.04, 6.26], [10.7, 1.84, 14.5]], "Te": [[5.85, 5.4, 11.61], [5.52, 2.55, 3.34], [13.21, 4.26, 14.22], [7.63, 13.99, 5.94], [11.49, 5.91, 5.81], [1.06, 13.47, 11.02], [1.18, 3.19, 1.39], [3.65, 10.35, 12.16], [13.08, 8.18, 14.71], [12.27, 9.61, 7.79], [4.23, 6.05, 5.83], [12.88, 2.12, 4.54], [9.39, 2.89, 5.22], [5.09, 14.34, 11.88], [12.16, 11.57, 11.58], [0.57, 14.87, 2.6], [14.68, 1.4, 8.69], [10.96, 3.25, 8.9], [8.04, 11.24, 13.02], [3.77, 6.14, 1.57], [2.63, 13.4, 14.84], [1.27, 8.14, 8.6], [10.2, 14.19, 0.18], [5.7, 7.85, 8.36], [14.24, 5.86, 9.05], [2.13, 2.09, 5.84], [0.21, 11.8, 6.43], [5.53, 10.13, 1.41], [1.24, 9.16, 0.29], [2.76, 4.33, 8.75], [3.51, 13.92, 8.05], [6.28, 10.08, 5.55], [8.4, 2.37, 12.91], [11.65, 13.84, 6.53], [1.05, 2.74, 12.41], [4.2, 2.78, 14.35], [2.31, 9.19, 4.3], [13.66, 12.48, 14.86], [9.16, 14.64, 10.35], [1.76, 6.33, 12.71], [9.56, 6.08, 13.05], [3.18, 10.24, 8.8], [9.89, 3.06, 1.92], [6.53, 14.35, 0.89], [9.25, 8.53, 1.16], [6.58, 11.4, 9.1], [7.7, 6.28, 3.46], [0.49, 5.67, 5.03], [13.23, 8.87, 3.21], [10.03, 11.86, 2.84]]}}, "density": {"method": "The volume that VASP's r²SCAN+rVV10 gave after the learned potential's quench.", "known_error": "It was about 4% under the measured density in 32 chalcogenide glasses and films.", "g_per_cm3": 6.0}, "thermal_conductivity": {"method": "Calculated by the harmonic theory of Allen and Feldman, in r²SCAN+rVV10 without spin, by our plane-wave PAW DFT code. That relaxed the cell's atoms again at its volume, to 0.003 eV/Å, and found its force constants by perturbation theory, at 300 eV and Γ. They were interpolated to 4×4×4 wavevectors. The long-ranged forces of the Born charges are left out in this cell, where the filled and empty levels at that k-point, which may be a defect's, lie within 0.5 eV, and the levels there are smeared by 0.05 eV. A mode's diffusivity sums its couplings to the others by the heat flux, and we gave that sum's delta function a Gaussian's standard deviation of 0.28 meV, which is four spacings of the lower half of the modes. The modes have Bose–Einstein statistics, and the structure is frozen at every temperature. Anharmonicity, the long free paths of sound waves, any electrons' heat and a film's interfaces are left out.", "known_error": "It usually reads low, and it failed its check on changes. For about 35 chalcogenide glasses and films at room temperature, it gave a median of about 0.75 of the measured value, and 0.6 to 1.15 for eight in ten. Most bulk selenides read about 0.7, as did Ge₂Sb₂Te₅, the best-measured film, while one laboratory's films and two Te-rich glasses mostly read high. It followed the changes among bulk Ge–Ga–Se glasses, but among like tellurides it did worse than assuming none. Other temperatures are unchecked, and many such glasses soften or crystallise below 600 K.", "at_300_k_w_per_m_k": 0.186, "along_x_y_and_z_at_300_k_w_per_m_k": [0.168, 0.197, 0.193], "by_temperature_w_per_m_k": {"100 K": 0.174, "150 K": 0.181, "200 K": 0.184, "250 K": 0.185, "300 K": 0.186, "400 K": 0.187, "500 K": 0.187, "600 K": 0.188}}, "notes_on_the_results": {"remarks": ["4 of the 6 melts showed Bragg peaks at first, and ended amorphous only when cooled again, faster."]}, "run_times": ["r²SCAN+rVV10 relaxation, perturbation theory and Allen–Feldman sums in our DFT code (98 atoms): 3,198 s on 16 vCPUs (AMD EPYC)."]}